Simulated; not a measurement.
{"what": "The least recoil energy that knocks HfF₃ off a surface, as in sputtering and in the ion step of plasma atomic layer etching", "surface": "bare amorphous HfO₂, then modified (added HF: 18 in the cell, or 15.1 per nm²)", "kick": "It's given to the group HfF₃, led by its Hf, along the outward normal. All its atoms get the same velocity, whereas a real collision usually hits one. Of a recoil of the Hf alone, only 76% would be the motion of the group as a whole, so its threshold could be quite different.", "series": "Other records change the material, its ending, the modifier, its coverage, the kicked atoms or the angle.", "method": "Born–Oppenheimer molecular dynamics in plane-wave PAW DFT, with r²SCAN in VASP, a cutoff of 400 eV and no dipole correction. It has Γ alone, Gaussian smearing of 0.08 eV, whose free energy it follows, and the PAW files F, H, Hf_pv and O.", "search": "The kicked atoms are given one common velocity, and the rest start still, at 0 K. Velocity Verlet moves them on VASP's forces, with no thermostat and a time step that keeps each move under about 0.1 Å. As bonds stretch, the electrons are solved again from spin-polarised starts, and a lower state is taken. A trial near the threshold then goes back to about where that state became the lower. The energy that it still gains is added to the outward motion of the kicked atoms and their ligands. A trial ends once the leading atom has turned back, or has come clear, with whatever it carries, by 2.5 Å more than the covalent radii's sum and at least 4 Å, or by 0.8 Å less once it's over the whole slab and pulled by under 0.2 eV/Å. One that does neither in 1.6 ps or 700 steps, or that nears the slab's next image, counts as not leaving. One that is clear counts as leaving if it has energy to spare. That is its kinetic energy along the normal, less the binding that remains and the numerical drift of the total energy, of which a hot molecule, or one with atoms that weren't kicked, is charged only its rise's share. The binding comes from the slab and the fragment calculated apart, each neutral and as it stands. Kicks are tried until one that takes it off and one that doesn't lie within 6%. That assumes that a stronger kick never does less, which can fail where the atom runs into others or can take them with it. Where that seemed likely, a weaker kick was tried too.", "limits": "This is one site and one direction, and counts only the first flight. What leaves is taken to be neutral, and the electrons stay in their lowest state that was found. Their total spin is free to change, which a real flight may be too quick for, and would then cost more. There are no vibrations, which would spread the threshold, and no spin–orbit coupling, which would lower it for a heavy open-shell atom. It isn't the ion energy at which sputtering begins, since an ion passes on only part of its energy, and that has to be turned outwards.", "check_against_measurements": "Three thresholds in r²SCAN were checked against electron-beam damage. A threshold's largest part is the energy to free an atom, which was checked by 24 elements' cohesive energies, without zero-point or spin–orbit terms. In r²SCAN those are a mean of 0.36 eV (6%) off, and the differences between elements 0.51 eV (25%), of which 94% have the right sign. The three thresholds meet the marks that were set beforehand, and those differences miss theirs, of 20%. Neither check has a surface of this sort, so it's unchecked.", "slab": "Hf₂₈F₁₈H₂₄O₅₉, over 119 Å². The slab was cut from a glass that the learned potential PET-MAD-S 1.6 quenched from the melt, and that r²SCAN+rVV10 relaxed to zero stress. Its lower part is held, and carries three split water molecules. That potential placed the water, and annealed the slab, and r²SCAN+rVV10 then chose among several forms. Of the surface before its modification: This is one patch of 1.2 nm² of one glass, whose sites differ from each other and from other patches'. The modified layer is the lowest, in r²SCAN+rVV10 in our DFT code, of those that learned potentials proposed after 11,494 trial structures. A plasma leaves a layer that is less ordered, and often thicker. Its lattice is r²SCAN+rVV10's, from our DFT code. Its free atoms were relaxed in r²SCAN in VASP, to a largest force of 0.03 eV/Å.", "threshold_in_r²SCAN": {"eV": 7.56, "between_eV": [7.507, 7.92], "found": "where the spare energy vanishes, by interpolation", "the_Hf_leaves_just_above_it_as": "HfF₄", "note": "After a kick of 7.507 eV, HfF₄ comes clear, but too slowly along the normal to get away. It then still has 1.2 eV of sideways motion, and wasn't followed further, so it might bounce off, and a kick under this threshold remove it in the end."}, "the_kicked_atoms": {"about": "In r²SCAN, before the kick. Bonds are judged by distance, up to 1.25 times the covalent radii's sum, but none is counted between a compound's cations, and only one for an H on a non-metal. Bader's charges scatter by about 0.1 e between like atoms.", "kicked_mass_Da": 235.5, "depth_of_the_Hf_under_the_highest_atom_Å": 1.54, "bonds_to_the_rest_Å": {"Hf–F": [2.02, 2.08, 2.11]}, "bonds_within_the_group_Å": {"Hf–F": [1.89, 1.96, 1.98]}, "Bader_charges_e": {"the_kicked_Hf": 2.79, "the_whole_group": 0.64, "mean_of_the_atoms_that_hold_it": {"F": -0.75}}, "the_slab's_gap_on_these_k_points_eV": 4.52}, "frozen_removal_energy": {"about": "The energy to take the kicked atoms far away with every atom frozen, theirs and the slab's, as single points on the r²SCAN structure. The slab and the free atoms are each neutral, and each the lowest that a few starting spins led to. The other methods start from r²SCAN's electronic states, and only rVV10 has long-range dispersion. Nothing relaxes, so it's more than a desorption energy.", "eV": {"r²SCAN": 11.0, "r²SCAN+rVV10": 11.33, "PBEsol": 10.49, "RPBE": 9.08, "HSE06": 11.22}, "the_methods": "agree that it costs energy", "spread_eV": 2.25, "spread_%_of_r²SCAN's": 20.4, "moments_in_r²SCAN_μB": {"free HfF₃": 1, "the slab that is left": 0.99}}, "trials_in_r²SCAN": [{"kick_eV": 6.381, "outcome": "the Hf turned back", "after_fs": 646, "steps_calculated": 431, "highest_rise_of_the_group's_centre_Å": 4.24, "drift_of_the_total_energy_%_of_the_kick": 14.2}, {"kick_eV": 7.507, "outcome": "HfF₄ comes clear, but would fall back", "after_fs": 652, "steps_calculated": 435, "highest_rise_of_the_group's_centre_Å": 5.88, "binding_that_remains_eV": 0.17, "spare_eV": -0.09, "drift_of_the_total_energy_%_of_the_kick": 14.0}, {"kick_eV": 7.92, "outcome": "HfF₄ leaves", "after_fs": 522, "steps_calculated": 348, "highest_rise_of_the_group's_centre_Å": 6.08, "binding_that_remains_eV": 0.04, "spare_eV": 0.62, "drift_of_the_total_energy_%_of_the_kick": 11.4}, {"kick_eV": 8.356, "outcome": "HfF₄ leaves", "after_fs": 412, "steps_calculated": 275, "highest_rise_of_the_group's_centre_Å": 5.67, "binding_that_remains_eV": 0.03, "spare_eV": 1.22, "drift_of_the_total_energy_%_of_the_kick": 8.1}, {"kick_eV": 9.3, "outcome": "HfF₄ leaves", "after_fs": 304, "steps_calculated": 203, "highest_rise_of_the_group's_centre_Å": 5.05, "kinetic_energy_along_the_normal_eV": 2.42, "binding_that_remains_eV": 0.15, "spare_eV": 2.09, "drift_of_the_total_energy_%_of_the_kick": 7.0}, {"kick_eV": 14.1, "outcome": "HfF₅ comes clear, but would fall back", "after_fs": 247, "steps_calculated": 165, "highest_rise_of_the_group's_centre_Å": 5.63, "kinetic_energy_along_the_normal_eV": 5.14, "binding_that_remains_eV": 5.05, "spare_eV": -0.16, "drift_of_the_total_energy_%_of_the_kick": 4.7}, {"kick_eV": 14.88, "outcome": "HfF₅ leaves", "after_fs": 222, "steps_calculated": 148, "highest_rise_of_the_group's_centre_Å": 5.4, "kinetic_energy_along_the_normal_eV": 5.99, "binding_that_remains_eV": 5.29, "spare_eV": 0.44, "drift_of_the_total_energy_%_of_the_kick": 4.3}, {"kick_eV": 15.7, "outcome": "HfF₅ leaves", "after_fs": 226, "steps_calculated": 151, "highest_rise_of_the_group's_centre_Å": 5.72, "kinetic_energy_along_the_normal_eV": 6.65, "binding_that_remains_eV": 5.12, "spare_eV": 1.25, "drift_of_the_total_energy_%_of_the_kick": 4.1}], "the_slowest_flight_that_left": {"about": "In r²SCAN, after the kick of 7.92 eV. The rise, the kinetic energy and the pull are along the normal, for the centre of mass of the kicked atoms with any ligands that hung on them, less any that have broken away. Their moment is that within the PAW spheres, which hold only part of it.", "columns": ["fs", "rise_Å", "kinetic_energy_eV", "the_cell's_potential_energy_eV", "pull_back_eV_per_Å", "moment_μB"], "rows": [[20.8, 0.51, 6.62, 1.12, 3.73, 0.0], [44.8, 1.03, 4.61, 2.43, 3.84, 0.0], [73.3, 1.52, 3.24, 2.92, -0.61, 0.0], [103.3, 2.02, 3.01, 3.24, 3.17, 0.0], [137.8, 2.5, 2.35, 3.46, -2.58, 0.0], [175.3, 3.0, 1.73, 3.85, 1.11, 0.0], [217.3, 3.51, 1.52, 4.04, 2.12, 0.0], [265.3, 4.0, 1.09, 4.62, 1.27, 0.0], [323.8, 4.51, 4.96, 0.42, 0.0], [385.3, 5.0, 0.75, 4.96, 0.18, 0.0], [449.8, 5.5, 0.72, 5.45, 0.59, 0.0], [512.8, 6.01, 0.83, 4.94, -0.21, 0.0]], "hardest_pull_eV_per_Å": 3.97, "at_a_rise_of_Å": 0.87, "as_HfF₄_comes_clear": {"angle_from_the_normal_deg": 46, "kinetic_energy_of_its_sideways_motion_eV": 0.9, "kinetic_energy_of_its_rotation_and_vibration_eV": 0.82, "kinetic_energy_of_the_slab_eV": 1.21, "largest_move_of_an_atom_of_the_slab_Å": 5.32}}, "tests_of_the_method": {"The frozen removal energy in r²SCAN on a shifted 2×2 mesh": {"eV": 11.0, "difference_eV": 0.0, "difference_%": 0.0}}, "structure": {"about": "In Å, with atoms counted from 0.", "cell": [[11.045, 0.0, 0.0], [-0.301, 10.819, 0.0], [0.0, 0.0, 28.1]], "symbols": ["O", "O", "O", "Hf", "Hf", "O", "O", "O", "Hf", "O", "Hf", "Hf", "O", "O", "O", "O", "O", "Hf", "O", "Hf", "Hf", "O", "O", "O", "O", "O", "O", "Hf", "O", "O", "Hf", "O", "Hf", "Hf", "O", "Hf", "O", "O", "O", "Hf", "O", "H", "H", "O", "H", "H", "O", "H", "H", "O", "Hf", "O", "O", "O", "O", "O", "Hf", "Hf", "O", "O", "Hf", "O", "O", "Hf", "O", "O", "O", "O", "Hf", "O", "Hf", "O", "Hf", "O", "O", "O", "O", "Hf", "O", "Hf", "O", "Hf", "Hf", "O", "O", "O", "O", "Hf", "O", "O", "O", "O", "Hf", "F", "F", "H", "H", "H", "H", "H", "F", "H", "H", "F", "F", "F", "F", "F", "H", "H", "H", "F", "F", "H", "H", "H", "H", "H", "F", "F", "H", "H", "H", "F", "F", "F", "F", "F", "F"], "positions": [[4.261, 1.958, 4.916], [9.528, 8.735, 4.066], [10.165, 4.413, 4.75], [1.026, 4.792, 4.981], [-0.088, 9.996, 4.558], [4.146, 7.474, 2.655], [6.901, 8.256, 4.61], [1.971, 3.436, 3.627], [3.057, 7.979, 4.209], [5.046, 4.194, 6.951], [2.333, 1.742, 4.914], [5.618, 2.347, 6.356], [9.872, 0.572, 5.287], [7.57, 2.533, 5.751], [1.544, 9.102, 3.87], [0.983, 5.385, 6.872], [2.018, 6.307, 4.3], [8.725, 8.243, 5.782], [9.403, 6.454, 6.39], [8.717, 4.309, 6.109], [5.617, 9.168, 6.042], [10.53, 9.066, 6.431], [4.279, 2.08, 8.061], [5.564, 0.263, 6.567], [1.72, 0.124, 5.932], [3.958, 7.954, 6.117], [6.887, 7.56, 6.973], [8.797, 1.012, 6.78], [7.66, 9.826, 6.836], [9.74, 2.813, 7.216], [-0.152, 6.857, 7.828], [7.726, 4.499, 7.956], [0.732, 10.249, 7.7], [0.517, 3.438, 7.92], [1.548, 3.061, 6.13], [6.206, 5.764, 7.69], [1.466, 8.172, 7.661], [6.846, 1.814, 8.203], [5.192, 9.052, 8.168], [3.387, 7.977, 8.179], [6.962, 5.309, 5.578], [6.879, 6.044, 4.958], [6.892, 8.544, 3.691], [1.034, 0.885, 3.479], [0.503, 1.544, 3.021], [2.618, 3.776, 3.006], [4.565, 9.685, 4.312], [4.377, 10.627, 4.22], [3.936, 6.808, 2.0], [4.175, 6.141, 8.41], [4.055, 3.892, 8.846], [9.427, 8.1, 8.705], [9.915, 0.164, 8.251], [10.405, 5.101, 8.731], [5.864, 4.344, 9.584], [2.759, 10.181, 8.512], [5.203, 0.293, 8.626], [7.404, 8.811, 8.789], [0.937, 1.468, 8.32], [3.848, 2.97, 10.79], [7.475, 3.182, 9.515], [-0.066, 3.11, 10.184], [0.415, 6.979, 10.185], [6.299, 6.342, 13.889], [6.699, 6.986, 9.416], [0.363, 9.859, 9.711], [4.305, 0.383, 10.429], [6.546, 10.487, 9.667], [10.68, 1.074, 9.922], [8.528, 4.239, 10.982], [10.441, 5.088, 10.77], [8.725, 1.579, 10.254], [2.266, 10.183, 10.605], [2.093, 3.918, 9.173], [6.049, 0.003, 12.427], [8.176, 9.101, 10.693], [3.019, 8.199, 10.225], [10.101, 8.536, 10.713], [2.787, 4.632, 15.135], [9.297, 8.973, 14.598], [5.741, 2.399, 13.658], [7.574, 10.935, 11.422], [4.575, 1.506, 12.059], [1.527, 1.107, 10.95], [9.822, 10.671, 11.608], [9.541, 3.101, 14.177], [1.37, 5.045, 11.535], [1.856, 3.088, 11.203], [11.524, 5.425, 14.884], [3.975, 5.902, 11.171], [3.014, 10.728, 12.61], [1.099, 8.811, 11.917], [2.093, 6.921, 11.467], [7.84, 12.359, 12.976], [10.198, 5.365, 12.796], [4.646, 6.24, 10.549], [-0.78, 10.807, 12.469], [4.417, 5.363, 11.881], [9.023, 3.946, 14.162], [8.965, 2.397, 13.696], [4.993, 4.895, 13.261], [0.993, 9.018, 12.859], [2.363, 10.899, 13.306], [0.533, 2.899, 12.799], [6.851, 6.115, 11.973], [9.846, 8.101, 12.758], [5.519, 8.026, 13.271], [9.125, 6.671, 10.843], [10.408, 3.156, 13.64], [3.528, 5.267, 15.183], [1.516, 5.149, 14.944], [5.165, 6.214, 15.455], [2.442, 7.023, 13.356], [11.31, 6.328, 15.229], [5.679, 3.375, 13.731], [5.517, 9.968, 12.839], [7.962, 4.91, 11.428], [6.688, 2.123, 13.598], [7.845, 7.488, 14.662], [10.557, 7.731, 15.429], [11.107, 5.369, 13.962], [6.889, 6.672, 10.323], [3.018, 3.971, 14.461], [3.048, 2.534, 13.038], [10.739, 10.211, 14.062], [7.988, 9.835, 13.325], [7.559, 4.843, 14.278], [8.713, 9.901, 16.135], [6.367, 2.052, 11.021]], "held_atoms": [0, 1, 2, 3, 4, 5, 6, 7, 8, 9, 10, 11, 12, 13, 14, 15, 16, 17, 18, 19, 20, 21, 22, 23, 24, 25, 26, 27, 28, 29, 30, 31, 32, 33, 34, 35, 36, 37, 38, 39, 40, 41, 42, 43, 44, 45, 46, 47, 48], "kicked_atoms": [79, 119, 124, 127], "direction_of_the_kick": [0, 0, 1], "moves_of_over_0.2_Å_by_the_end_of_the_trial_at_7.92_eV": {"Hf 63": [0.36, 0.37, 0.97], "O 74": [0.17, 0.17, 0.17], "Hf 77": [0.01, 0.03, 0.25], "O 78": [-0.74, 3.36, 1.2], "Hf 79": [-1.63, -2.37, 6.25], "O 80": [0.1, 0.24, -0.05], "O 85": [-0.36, 0.38, 0.07], "O 88": [-0.56, 1.65, 0.35], "O 89": [0.07, 0.2, 0.61], "H 95": [0.16, 0.07, 0.66], "H 96": [-0.06, 0.44, -0.01], "H 97": [-0.04, 0.7, 0.86], "H 98": [-0.6, 0.09, 0.49], "H 99": [-0.12, 0.3, 0.0], "F 100": [-0.19, 1.27, 0.9], "H 102": [-0.02, 0.28, -0.05], "F 103": [-0.12, -0.24, -0.21], "F 104": [0.4, 0.38, 0.99], "F 105": [0.24, 0.04, 0.09], "F 106": [0.89, 0.66, 1.28], "H 108": [-0.65, 0.93, 0.02], "H 109": [-0.77, 2.12, 0.89], "H 110": [-0.85, 2.43, 0.75], "F 111": [0.81, 0.74, 1.22], "F 112": [-0.62, 0.01, 0.08], "H 113": [-1.35, 0.82, 0.24], "H 114": [0.19, 0.12, 0.35], "H 115": [0.26, 0.32, 0.41], "H 116": [0.07, -0.06, 0.2], "H 117": [0.07, 0.18, -0.07], "F 118": [0.72, -0.6, 0.9], "F 119": [-1.37, -0.26, 6.15], "H 120": [0.01, 1.58, 0.32], "H 121": [0.29, -0.02, -0.12], "H 122": [-0.54, 4.86, 2.09], "F 124": [-3.63, -5.17, 7.61], "F 125": [-2.0, -2.16, 7.77], "F 126": [-0.42, -0.15, 0.79], "F 127": [-0.66, -3.47, 2.92]}}, "run_times": ["r²SCAN relaxation in VASP (129 atoms): 835 s on 32 vCPUs (AMD EPYC).", "single point in VASP (r²SCAN), 12 runs (117 to 129 atoms): 123 to 5,042 s each on 32 vCPUs (AMD EPYC, Intel Xeon).", "single points of a free atom or molecule in VASP, in several spin states (r²SCAN), 9 runs (4 to 12 atoms): 207 to 970 s each on 16 vCPUs (AMD EPYC, Intel Xeon).", "a leg of a r²SCAN trajectory in VASP, 27 runs (129 atoms): 507 to 5,694 s each on 32 vCPUs (AMD EPYC, Intel Xeon).", "single points in VASP (r²SCAN, r²SCAN+rVV10, PBEsol, RPBE), 2 runs (125 to 129 atoms): 222 to 1,678 s each on 32 vCPUs (AMD EPYC, Intel Xeon).", "single points of a free atom or molecule in VASP, in several spin states (r²SCAN, r²SCAN+rVV10, PBEsol, RPBE) (4 atoms): 235 s on 16 vCPUs (AMD EPYC).", "r²SCAN single point in VASP, with Bader's charges by critic2 (129 atoms): 122 s on 32 vCPUs (Intel Xeon).", "single points in VASP (r²SCAN, HSE06), 2 runs (125 to 129 atoms): 1,049 to 4,535 s each on 32 vCPUs (AMD EPYC, Intel Xeon).", "single points of a free atom or molecule in VASP, in several spin states (r²SCAN, HSE06) (4 atoms): 298 s on 16 vCPUs (AMD EPYC)."]}